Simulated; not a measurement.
{"series": "Wet etching by water, with 3 further water molecules: MF with three M′H₃ groups, one of which leaves", "what_changes": "the elements M and M′", "about": "These values are gathered from the members' own records, and the series may have further members that aren't given here. A pair of members is compared in the methods that have both. The methods disagree on it if two put it in opposite orders, each by more than any stated margin, and it's otherwise too close to tell if one is within that margin. Signs are counted likewise. A percentage is null where the mean size is within the margin. Agreement between methods doesn't show that they're right.", "quantities": [{"quantity": "the free-energy barrier at 25 °C, in kJ/mol, as the largest rise from the separate reactants, their complex or an intermediate", "methods_and_checks": ["Each cluster is a free molecule, whose name gives the bond that breaks after a dash, or as atoms 1 and 2 of its SMILES, and one step's rate isn't a film's etch rate. The functionals' values are def2-TZVPD single points by PySCF 2.15.1, in SMD water unless another continuum is named, on B3LYP-D4's structures, which a learned potential proposed, and with B3LYP-D4's vibrations. Any CCSD(T) is Psi4 1.11's DLPNO, with MP2's correction to the basis limit and ωB97M-V's solvation. The separate reactants are the cluster alone, and the etchant with its waters, each at 1 mol/L but for water, which is pure. Every method's barrier is along the path whose top is the lowest found by ωB97M-V, though it may start from a minimum beside that path, and every method's highest free energy is on that same path, which needn't be the lowest by the other methods. These calculations missed their check against measurements. ωB97M-V's barriers are 13 kJ/mol (17%) off on average for molecules in water, and order 49 of 53 clearly different pairs rightly, but its differences are about as far off as the measured ones are large. Against films' etch rates it's 27 kJ/mol (30%) off for Si, Ge and their compounds, and 44 (54%) too low for metals' oxides. It orders only 24 of 35 clear pairs of films rightly, and wrongly makes nitride faster than silica in dilute HF, and Ge slower than Si in H₂O₂."], "members": [{"member": "Si(SiH₃)₂F–SiH₃", "note": "Associative.", "ωB97M-V": 101.9, "PBE0-D3(BJ)": 100.8, "r²SCAN-D4": 97.1, "LC-ωPBE-D3(BJ)": 113.8, "CCSD(T)": 116.9, "ωB97M-V in C-PCM": 115.3}, {"member": "Si(GeH₃)₂F–GeH₃", "note": "Associative.", "ωB97M-V": 81.4, "PBE0-D3(BJ)": 83.3, "r²SCAN-D4": 79.0, "LC-ωPBE-D3(BJ)": 97.8, "ωB97M-V in C-PCM": 94.2}, {"member": "Ge(SiH₃)₂F–SiH₃", "note": "Associative. Its record lists a doubt.", "ωB97M-V": 166.2, "PBE0-D3(BJ)": 160.3, "r²SCAN-D4": 154.5, "LC-ωPBE-D3(BJ)": 173.2, "ωB97M-V in C-PCM": 175.2}, {"member": "Ge(GeH₃)₂F–GeH₃", "note": "Direct. Its record lists a doubt.", "ωB97M-V": 151.5, "PBE0-D3(BJ)": 149.4, "r²SCAN-D4": 146.2, "LC-ωPBE-D3(BJ)": 165.3, "ωB97M-V in C-PCM": 162.6}], "agreement": {"margin": 4.0, "all methods": {"on_each_member's_sign": {"agree": 4, "disagree": 0}, "on_each_pair's_order": {"agree": 6, "disagree": 0}}, "PBE0-D3(BJ) against ωB97M-V": {"on_each_member's_sign": {"agree": 4, "disagree": 0}, "on_each_pair's_order": {"agree": 6, "disagree": 0}, "mean_difference": -1.8, "mean_absolute_difference_as_percent_of_the_mean_size": 2.2, "mean_absolute_difference_in_changes_between_members_as_percent_of_their_mean_size": 8.0}, "r²SCAN-D4 against ωB97M-V": {"on_each_member's_sign": {"agree": 4, "disagree": 0}, "on_each_pair's_order": {"agree": 6, "disagree": 0}, "mean_difference": -6.05, "mean_absolute_difference_as_percent_of_the_mean_size": 4.8, "mean_absolute_difference_in_changes_between_members_as_percent_of_their_mean_size": 9.3}, "LC-ωPBE-D3(BJ) against ωB97M-V": {"on_each_member's_sign": {"agree": 4, "disagree": 0}, "on_each_pair's_order": {"agree": 6, "disagree": 0}, "mean_difference": 12.3, "mean_absolute_difference_as_percent_of_the_mean_size": 9.8, "mean_absolute_difference_in_changes_between_members_as_percent_of_their_mean_size": 9.9}, "ωB97M-V in C-PCM against ωB97M-V": {"on_each_member's_sign": {"agree": 4, "disagree": 0}, "on_each_pair's_order": {"agree": 6, "disagree": 0}, "mean_difference": 11.6, "mean_absolute_difference_as_percent_of_the_mean_size": 9.2, "mean_absolute_difference_in_changes_between_members_as_percent_of_their_mean_size": 4.9}}}, {"quantity": "the path's highest free energy above the separate reactants at 25 °C, in kJ/mol", "methods_and_checks": ["Each cluster is a free molecule, whose name gives the bond that breaks after a dash, or as atoms 1 and 2 of its SMILES, and one step's rate isn't a film's etch rate. The functionals' values are def2-TZVPD single points by PySCF 2.15.1, in SMD water unless another continuum is named, on B3LYP-D4's structures, which a learned potential proposed, and with B3LYP-D4's vibrations. Any CCSD(T) is Psi4 1.11's DLPNO, with MP2's correction to the basis limit and ωB97M-V's solvation. The separate reactants are the cluster alone, and the etchant with its waters, each at 1 mol/L but for water, which is pure. Every method's barrier is along the path whose top is the lowest found by ωB97M-V, though it may start from a minimum beside that path, and every method's highest free energy is on that same path, which needn't be the lowest by the other methods. These calculations missed their check against measurements. ωB97M-V's barriers are 13 kJ/mol (17%) off on average for molecules in water, and order 49 of 53 clearly different pairs rightly, but its differences are about as far off as the measured ones are large. Against films' etch rates it's 27 kJ/mol (30%) off for Si, Ge and their compounds, and 44 (54%) too low for metals' oxides. It orders only 24 of 35 clear pairs of films rightly, and wrongly makes nitride faster than silica in dilute HF, and Ge slower than Si in H₂O₂."], "members": [{"member": "Si(SiH₃)₂F–SiH₃", "ωB97M-V": 101.9, "PBE0-D3(BJ)": 100.8, "r²SCAN-D4": 97.1, "LC-ωPBE-D3(BJ)": 113.8, "CCSD(T)": 116.9, "ωB97M-V in C-PCM": 115.3}, {"member": "Si(GeH₃)₂F–GeH₃", "ωB97M-V": 81.4, "PBE0-D3(BJ)": 83.3, "r²SCAN-D4": 79.0, "LC-ωPBE-D3(BJ)": 97.8, "ωB97M-V in C-PCM": 94.2}, {"member": "Ge(SiH₃)₂F–SiH₃", "ωB97M-V": 166.2, "PBE0-D3(BJ)": 160.3, "r²SCAN-D4": 154.5, "LC-ωPBE-D3(BJ)": 173.2, "ωB97M-V in C-PCM": 175.2}, {"member": "Ge(GeH₃)₂F–GeH₃", "ωB97M-V": 151.5, "PBE0-D3(BJ)": 149.4, "r²SCAN-D4": 146.2, "LC-ωPBE-D3(BJ)": 165.3, "ωB97M-V in C-PCM": 162.6}], "agreement": {"margin": 4.0, "all methods": {"on_each_member's_sign": {"agree": 4, "disagree": 0}, "on_each_pair's_order": {"agree": 6, "disagree": 0}}, "PBE0-D3(BJ) against ωB97M-V": {"on_each_member's_sign": {"agree": 4, "disagree": 0}, "on_each_pair's_order": {"agree": 6, "disagree": 0}, "mean_difference": -1.8, "mean_absolute_difference_as_percent_of_the_mean_size": 2.2, "mean_absolute_difference_in_changes_between_members_as_percent_of_their_mean_size": 8.0}, "r²SCAN-D4 against ωB97M-V": {"on_each_member's_sign": {"agree": 4, "disagree": 0}, "on_each_pair's_order": {"agree": 6, "disagree": 0}, "mean_difference": -6.05, "mean_absolute_difference_as_percent_of_the_mean_size": 4.8, "mean_absolute_difference_in_changes_between_members_as_percent_of_their_mean_size": 9.3}, "LC-ωPBE-D3(BJ) against ωB97M-V": {"on_each_member's_sign": {"agree": 4, "disagree": 0}, "on_each_pair's_order": {"agree": 6, "disagree": 0}, "mean_difference": 12.3, "mean_absolute_difference_as_percent_of_the_mean_size": 9.8, "mean_absolute_difference_in_changes_between_members_as_percent_of_their_mean_size": 9.9}, "ωB97M-V in C-PCM against ωB97M-V": {"on_each_member's_sign": {"agree": 4, "disagree": 0}, "on_each_pair's_order": {"agree": 6, "disagree": 0}, "mean_difference": 11.6, "mean_absolute_difference_as_percent_of_the_mean_size": 9.2, "mean_absolute_difference_in_changes_between_members_as_percent_of_their_mean_size": 4.9}}}, {"quantity": "the free energy of the whole reaction with the neutral reagent, between separate molecules with no explicit water at 25 °C, in kJ/mol", "methods_and_checks": ["Each cluster is a free molecule, whose name gives the bond that breaks after a dash, or as atoms 1 and 2 of its SMILES, and one step's rate isn't a film's etch rate. The functionals' values are def2-TZVPD single points by PySCF 2.15.1, in SMD water unless another continuum is named, on B3LYP-D4's structures, which a learned potential proposed, and with B3LYP-D4's vibrations. Any CCSD(T) is Psi4 1.11's DLPNO, with MP2's correction to the basis limit and ωB97M-V's solvation. The separate reactants are the cluster alone, and the etchant with its waters, each at 1 mol/L but for water, which is pure.", "Against eight measured equilibria, ωB97M-V's net reactions are 28 kJ/mol (109%) too favourable for the four in which HF replaces a borate's OH, and 6 (47%) off on average for the rest."], "members": [{"member": "Si(SiH₃)₂F–SiH₃", "ωB97M-V": -101.8, "PBE0-D3(BJ)": -79.6, "r²SCAN-D4": -94.0, "LC-ωPBE-D3(BJ)": -87.3, "CCSD(T)": -95.5, "ωB97M-V in C-PCM": -106.1}, {"member": "Si(GeH₃)₂F–GeH₃", "ωB97M-V": -88.3, "PBE0-D3(BJ)": -70.5, "r²SCAN-D4": -83.8, "LC-ωPBE-D3(BJ)": -78.8, "CCSD(T)": -82.4, "ωB97M-V in C-PCM": -93.2}, {"member": "Ge(SiH₃)₂F–SiH₃", "ωB97M-V": -25.7, "PBE0-D3(BJ)": -9.4, "r²SCAN-D4": -22.1, "LC-ωPBE-D3(BJ)": -15.6, "CCSD(T)": -18.8, "ωB97M-V in C-PCM": -26.7}, {"member": "Ge(GeH₃)₂F–GeH₃", "ωB97M-V": -13.1, "PBE0-D3(BJ)": -0.2, "r²SCAN-D4": -12.2, "LC-ωPBE-D3(BJ)": -7.8, "CCSD(T)": -6.3, "ωB97M-V in C-PCM": -13.5}], "agreement": {"margin": 4.0, "all methods": {"on_each_member's_sign": {"agree": 3, "disagree": 0, "too_close_to_tell": 1}, "on_each_pair's_order": {"agree": 6, "disagree": 0}}, "PBE0-D3(BJ) against ωB97M-V": {"on_each_member's_sign": {"agree": 3, "disagree": 0, "too_close_to_tell": 1}, "on_each_pair's_order": {"agree": 6, "disagree": 0}, "mean_difference": 17.3, "mean_absolute_difference_as_percent_of_the_mean_size": 30.2, "mean_absolute_difference_in_changes_between_members_as_percent_of_their_mean_size": 8.9}, "r²SCAN-D4 against ωB97M-V": {"on_each_member's_sign": {"agree": 4, "disagree": 0}, "on_each_pair's_order": {"agree": 6, "disagree": 0}, "mean_difference": 4.2, "mean_absolute_difference_as_percent_of_the_mean_size": 7.3, "mean_absolute_difference_in_changes_between_members_as_percent_of_their_mean_size": 6.6}, "LC-ωPBE-D3(BJ) against ωB97M-V": {"on_each_member's_sign": {"agree": 4, "disagree": 0}, "on_each_pair's_order": {"agree": 6, "disagree": 0}, "mean_difference": 9.85, "mean_absolute_difference_as_percent_of_the_mean_size": 17.2, "mean_absolute_difference_in_changes_between_members_as_percent_of_their_mean_size": 8.6}, "CCSD(T) against ωB97M-V": {"on_each_member's_sign": {"agree": 4, "disagree": 0}, "on_each_pair's_order": {"agree": 6, "disagree": 0}, "mean_difference": 6.47, "mean_absolute_difference_as_percent_of_the_mean_size": 11.3, "mean_absolute_difference_in_changes_between_members_as_percent_of_their_mean_size": 1.1}, "ωB97M-V in C-PCM against ωB97M-V": {"on_each_member's_sign": {"agree": 4, "disagree": 0}, "on_each_pair's_order": {"agree": 6, "disagree": 0}, "mean_difference": -2.65, "mean_absolute_difference_as_percent_of_the_mean_size": 4.6, "mean_absolute_difference_in_changes_between_members_as_percent_of_their_mean_size": 5.1}}}]}